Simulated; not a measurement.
{"formula": "Cu2MgSnSe4", "space_group": "I-4", "property": "point defect", "of": {"defect": "Tm on Cu's site", "site": ["Cu", "2c", 0, 0.5, 0.25]}, "method": {"name": "HSE06 supercell at one k-point, with the atoms held where r²SCAN left them after a search in PBEsol, and corrected for its size, with the 4f electrons of Tm held in the core, as many as Tm³⁺ has", "program": "VASP 6.6.1, with our DFT code for the band gap and the permittivities, and pydefect 0.10.1 for the correction", "known_error": "This sort of defect wasn't checked systematically, but donors' levels deeper than 0.1 eV were 0.3 eV from measured ones on average, and anion vacancies' 0.5 eV; any level at which the 4f shell of Tm gains or loses an electron is missing, and so is any charge that needs one."}, "notes": ["The 4f electrons of Tm are held in the core, so any band edge, level or trapping that they would bring is left out.", "Only the nearest neighbours are listed, so longer bonds may be left out.", "The remaining notes are on the crystal's structure and ground state.", "r²SCAN puts Cu's and Ag's filled d levels too high, so such a compound's gap is typically 0.6 to 1.1 eV too narrow, and can close."], "caution": "Some of these results are doubtful; see the notes after them.", "values": {"host_band_gap_eV": 0.97, "stable_charges": null, "transition_levels": [{"charges": "+2/+1", "above_valence_band_eV": null, "below_conduction_band_eV": null}, {"charges": "+1/0", "above_valence_band_eV": null, "below_conduction_band_eV": null}]}, "structure": {"cell": {"a": 5.754, "c": 11.597}, "sites": [["Cu", "2a", 0, 0, 0], ["Cu", "2c", 0, 0.5, 0.25], ["Mg", "2b", 0, 0, 0.5], ["Sn", "2d", 0, 0.5, 0.75], ["Se", "8g", 0.2267, 0.25, 0.1239]], "relaxed_in": "r²SCAN", "starting_structure": "a calculated one from the Open Quantum Materials Database"}, "ground_state": {"method": "r²SCAN", "program": "our DFT code", "energy_above_hull_meV_per_atom": 21, "magnetic_order": "none"}, "notes_on_the_results": {"notes": ["Charges from +2 to 0 were calculated, in a supercell of 48 atoms whose images lie 10.8 Å apart. There, at one mean-value k-point, away from Γ, VASP relaxed twelve defect structures with PBEsol, and then, with r²SCAN, the best at each charge that the defect held. A relaxation stops, often at its first step in the second functional, once it is predicted to gain under 4 meV more in the first or 8 meV in the second, and that gain is counted. One that runs out of steps may have up to 50 meV left. The size correction (after Kumagai and Oba) uses a static permittivity of 12.0 to 12.1 by axis, from our DFT code's perturbation theory with r²SCAN. That functional gives this crystal a direct gap of only 0.27 eV, so the permittivity is a rough one, from a coarse k-mesh that avoids the points of high symmetry. Of two sites it is on the one that is lowest at a charge of +2, by 0.07 eV in PBEsol. Its other charges were started only there, and on another site its levels may differ.", "VASP then ran HSE06 on three of the defect's structures and on the perfect cell, with the atoms held. Those are the states that were stable in r²SCAN or might become so, and the hybrid hasn't tested any other charge. The valence-band top is the perfect cell's highest level, moved by r²SCAN's step from its k-point to the true top, and the gap of 1.0 eV is HSE06's by our DFT code. These values leave out spin–orbit coupling, which narrows the ground state's gap by 0.03 eV.", "As the Fermi level rises through the gap, the defect's charge seems to go from +2 to +1, then 0. (+2/+1) isn't settled: at a charge of +1, the search for a trapped electron found only one that has at most a quarter of its orbital on any one atom, and whose depth this method can't give. (+1/0) isn't settled: at a charge of +1, the search for a trapped electron found only one that has at most a quarter of its orbital on any one atom, and whose depth this method can't give. It isn't known whether the defect can turn negative.", "Counting from the valence-band top, the study from r²SCAN's energies, in the same gap, has (+2/+1) not settled; (+1/0) not settled. Not all of that study's levels are settled.", "At a charge of +2, it has 4 Se at 2.69 Å, where Cu had 4 Se at 2.43 Å.", "These further numbers aren't settled. By HSE06's own states, at +2, +1 and 0, (+2/+1) lies 0.09 eV inside the conduction band, and (+1/0) lies 0.18 eV inside the conduction band. The energy of an electron in a wide orbital depends on the cell. At its one k-point, the perfect crystal's lowest empty level lies 0.78 eV above the conduction-band bottom, and the electron gains up to 0.11 eV by exchange with itself."]}, "run_times": {"this_property": ["Our DFT code, r²SCAN single point (8 atoms, 4×4×4 k-mesh): 11 s on 4 vCPUs (AMD EPYC).", "Our DFT code, HSE06 single point with band energies, 2 runs (8 atoms, 75 k-points): 57 s (bands at 1 k-point) and 78 s (bands at 3 k-points) on 16 vCPUs (AMD EPYC).", "Our DFT code, HSE06 single point (8 atoms, 75 k-points): 39 s on 16 vCPUs (AMD EPYC).", "Our DFT code, r²SCAN single point with band energies (8 atoms, 5×5×5 k-mesh, bands at 4 k-points): 13 s on 4 vCPUs (AMD EPYC).", "Our DFT code, r²SCAN DFPT permittivity and Born charges with their ground state (8 atoms, 4×4×4 k-mesh): 3.1 min on 16 vCPUs (AMD EPYC).", "Our DFT code, r²SCAN DFPT Γ-point phonons with their ground state (8 atoms, 4×4×4 k-mesh): 12 min on 16 vCPUs (AMD EPYC).", "pydefect, finite-size charge corrections, 14 runs: 2 to 3 s each on 4 vCPUs, summing to 33 s.", "Its runs, timed or not, include those on the perfect crystal, and the semilocal search for the defect's structures."]}}